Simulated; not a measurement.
{"formula": "C15H17NO4", "space_group": "P-1", "property": "spin–orbit splittings at the band edges", "method": {"name": "r²SCAN with spin–orbit coupling", "program": "dft", "known_error": "In our tests on 11 semiconductors with no atom heavier than tellurium, r²SCAN's split-off energies were typically 5% under the measured ones (in Carrier and Wei, arXiv:cond-mat/0403409), while its gaps are usually too narrow, and its spin splittings have had only one test against measurement (Sakano et al., arXiv:1205.3005)."}, "notes": ["The bands, and so the gap, were made self-consistent with spin–orbit coupling, with no atom moved.", "The crystal has an inversion, which with time reversal keeps every level twofold, so no band's spins are split.", "Coordinates of k are in the reciprocal axes of the conventional cell.", "The remaining notes are on the crystal's structure and ground state.", "In a crystal of molecules, the gap in r²SCAN+rVV10 was typically 35 to 45% narrower than by G₀W₀ in our tests."], "values": {"r²SCAN_gap_without_the_coupling_eV": 3.1, "r²SCAN_gap_with_the_coupling_eV": 3.1, "valence_top_at": "zone-boundary point k = (0, 0, 0.5)", "conduction_bottom_at": "zone-boundary point k = (0.5, 0, 0.5)", "valence_spin_splitting_meV": 0, "valence_spin_splitting_coefficient_α_eV_Å": 0, "conduction_spin_splitting_meV": 0, "conduction_spin_splitting_coefficient_α_eV_Å": 0}, "structure": {"cell": {"a": 8.094, "b": 8.578, "c": 10.367, "alpha": 85.43, "beta": 77.3, "gamma": 63.96}, "sites": [["C", "2i", 0.0235, 0.0125, 0.2156], ["C", "2i", 0.0307, 0.894, 0.666], ["C", "2i", 0.0494, 0.4542, 0.7644], ["C", "2i", 0.1072, 0.0239, 0.8271], ["C", "2i", 0.1066, 0.1452, 0.3852], ["C", "2i", 0.1502, 0.522, 0.2285], ["C", "2i", 0.2143, 0.8358, 0.593], ["C", "2i", 0.2619, 0.459, 0.0911], ["C", "2i", 0.2758, 0.5729, 0.9902], ["C", "2i", 0.288, 0.9727, 0.7522], ["C", "2i", 0.3434, 0.8771, 0.6346], ["C", "2i", 0.3504, 0.2819, 0.0608], ["C", "2i", 0.3734, 0.5129, 0.863], ["C", "2i", 0.45, 0.2193, 0.934], ["C", "2i", 0.4591, 0.3355, 0.8338], ["H", "2i", 0.0481, 0.5717, 0.7989], ["H", "2i", 0.0691, 0.0937, 0.9198], ["H", "2i", 0.1198, 0.3489, 0.8276], ["H", "2i", 0.1247, 0.5298, 0.5749], ["H", "2i", 0.1439, 0.329, 0.5761], ["H", "2i", 0.1654, 0.9699, 0.1581], ["H", "2i", 0.1487, 0.6443, 0.2531], ["H", "2i", 0.2135, 0.4266, 0.3009], ["H", "2i", 0.2139, 0.7111, 0.0113], ["H", "2i", 0.2559, 0.7618, 0.5022], ["H", "2i", 0.3073, 0.3657, 0.6269], ["H", "2i", 0.3412, 0.192, 0.1388], ["H", "2i", 0.3881, 1.0038, 0.7852], ["H", "2i", 0.3845, 0.6023, 0.7853], ["H", "2i", 0.3892, 0.845, 0.3033], ["H", "2i", 0.4082, 0.1304, 0.4021], ["H", "2i", 0.4804, 0.9188, 0.088], ["O", "2i", 0.0421, 0.2646, 0.4714], ["O", "2i", 0.2811, 0.0588, 0.339], ["O", "2i", 0.4568, 0.7164, 0.2941], ["O", "2i", 0.481, 0.1785, 0.4389], ["N", "2i", 0.1663, 0.4154, 0.6275]], "relaxed_in": "r²SCAN+rVV10", "starting_structure": "a measured one from the Crystallography Open Database"}, "ground_state": {"method": "r²SCAN+rVV10", "program": "dft", "energy_above_hull_meV_per_atom": 139, "magnetic_order": "none"}, "notes_on_the_results": {"notes": ["Without the coupling, neither edge is a threefold level that lies clear of the other bands, so no split-off energy is given."]}, "run_times": {"this_property": ["r²SCAN single point, 2 runs (74 atoms): 11 s (18 k-points) and 48 s (75 k-points) on 16 vCPUs (Intel Xeon).", "r²SCAN single point with band energies, 3 runs (74 atoms, 18 k-points): from 19 s (bands at 15 k-points) to 56 s (bands at 98 k-points) on 16 vCPUs (Intel Xeon), summing to 1.8 min.", "r²SCAN+SOC single point with band energies (74 atoms, 18 k-points, with a search for the band edges over many further k-points): 46 s on 16 vCPUs (Intel Xeon).", "Together these used 57 vCPU-minutes."]}}